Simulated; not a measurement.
{"formula": "MgHfPd2Bi2", "space_group": "I-42d", "property": "electric field gradients and quadrupole couplings", "method": {"name": "r²SCAN", "program": "dft", "known_error": "These runs use's own PAW data, which differ from the ground state's."}, "notes": ["Spin–orbit coupling is left out, which can move the gradients at and beside Hf and Bi. In our tests it moved some heavy elements' by next to nothing, and Bi's in Bi₂Se₃ by over half."], "caution": "Some of these results are doubtful; see the notes after them.", "values": {"sites": {"Mg": {"Vzz_1e21_V_per_m2": 0.12, "asymmetry": 0.0, "isotope": "25Mg", "quadrupole_coupling_size_MHz": 0.587, "highest_NQR_line_MHz": 0.176}, "Hf": {"Vzz_1e21_V_per_m2": -1.63, "asymmetry": 0.0, "isotope": "177Hf", "quadrupole_coupling_size_MHz": 133, "highest_NQR_line_MHz": 28.5}, "Pd": {"Vzz_1e21_V_per_m2": null}, "Bi": {"Vzz_1e21_V_per_m2": -13.2, "asymmetry": 0.55, "Vzz_axis": "at right angles to c", "isotope": "209Bi", "quadrupole_coupling_size_MHz": 134, "highest_NQR_line_MHz": 21.8}}}, "structure": {"cell": {"a": 6.45, "c": 12.976}, "sites": [["Mg", "4a", 0, 0, 0], ["Hf", "4b", 0, 0, 0.5], ["Pd", "8d", 0.2656, 0.25, 0.125], ["Bi", "8c", 0, 0, 0.2449]], "relaxed_in": "r²SCAN", "starting_structure": "a calculated one from the Open Quantum Materials Database"}, "ground_state": {"method": "r²SCAN", "program": "dft", "energy_above_hull_meV_per_atom": 0, "magnetic_order": "none"}, "notes_on_the_results": {"notes": ["The gradients are for atoms at rest. Vzz is the tensor's principal value of largest size. A coupling is the size of eQVzz/h, for the isotope's tabulated quadrupole moment Q (Stone, IAEA, INDC(NDS)-0833, 2021, and for Bi arXiv:2503.19488).", "In 10²¹ V/m², Vzz comes out as +3.48 (asymmetry 0.55) at Pd. That isn't given as a value, since it's what is left of large parts that cancel, on which our codes have disagreed.", "By Löwdin's projections in the DFT code, Bi's p orbital along the axis of Vzz holds 1.30 electrons, and the two across it 1.30 each on average. These counts move charge from anions to cations, so they compare only between sites with like neighbours, and to about 0.03 electron. In our tests an imbalance of under 0.2 electron followed the gradient poorly.", "At Mg and Hf, a coarser mesh of k-points may change the gradient by up to a quarter, or by 0.04 × 10²¹ V/m² where it is small.", "The remaining notes are on the crystal's structure and ground state.", "The ground state's bands, in r²SCAN, touch or overlap only slightly, and that functional can close a real gap."]}, "run_times": {"this_property": ["r²SCAN single point with electric field gradients (12 atoms, 800 k-points): 2.5 min on 4 vCPUs (Intel Xeon).", "r²SCAN single point with electric field gradients on a coarser k-mesh as a check (12 atoms, 392 k-points): 75 s on 4 vCPUs (Intel Xeon).", "r²SCAN single point (12 atoms, 147 k-points): 37 s on 4 vCPUs (AMD EPYC).", "Together these used 17 vCPU-minutes."]}}